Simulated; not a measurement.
{"formula": "NaGa(SeO4)2", "space_group": "C2/m", "property": "effective masses", "method": {"name": "r²SCAN without spin–orbit coupling or phonons, as the bare bands' conductivity masses, averaged over each edge's carriers at 300 K", "program": "The DFT code and BoltzTraP2 26.3.1", "known_error": "In our tests against HSE06 with spin–orbit coupling, r²SCAN's mean masses were 8% off for the electrons of 12 semiconductors and 13% off for the holes of nine, which were mostly too light."}, "notes": ["A carrier's mass is the harmonic mean over directions.", "The distance to the next band is the least at one k-point, among the states within 0.1 eV of the edge.", "Coordinates of k are in the reciprocal axes of the conventional cell.", "The remaining notes are on the crystal's structure and ground state.", "The gap in r²SCAN is typically 20 to 30% too narrow, by our tests."], "structure": {"cell": {"a": 8.119, "b": 5.392, "c": 7.122, "beta": 92.36}, "sites": [["Na", "2a", 0, 0, 0], ["Ga", "2c", 0, 0, 0.5], ["Se", "4i", 0.3645, 0, 0.7206], ["O", "4i", 0.2369, 0, 0.5341], ["O", "4i", 0.2852, 0, 0.9232], ["O", "8j", 0.0153, 0.2508, 0.296]], "relaxed_in": "r²SCAN", "starting_structure": "a calculated one, made by putting other elements into a structure from the Materials Project or the Crystallography Open Database and relaxing it with the learned potential PET-OMat"}, "values": {"electron_mass_mₑ": 0.53, "electron_masses_by_direction_mₑ": {"along b": 0.38, "at 9° from the normal to the bc plane": 0.6, "at 9° from c": 0.78}, "electron_density_of_states_mass_mₑ": 0.55, "effective_density_of_conduction_states_at_300_K_per_cm3": 1e+19, "conduction_bottom_at": "Γ", "distance_to_the_next_conduction_band_eV": 1.47, "hole_mass_mₑ": 2.3, "hole_masses_by_direction_mₑ": {"along b": 1.4, "at 18° from [10−1]": 1.8, "at 11° from [101]": 19}, "hole_density_of_states_mass_mₑ": 3.2, "effective_density_of_valence_states_at_300_K_per_cm3": 1.5e+20, "valence_top_at": "zone-boundary point k = (1, 0, 0)", "distance_to_the_next_valence_band_eV": 0.27}, "ground_state": {"method": "r²SCAN", "program": "dft", "energy_above_hull_meV_per_atom": 0, "magnetic_order": "none"}, "run_times": {"this_property": ["r²SCAN single point with band energies (12 atoms, 64 k-points, bands at 101 k-points): 18 s on 4 vCPUs (Intel Xeon).", "r²SCAN single point with band energies, 4 runs (12 atoms, 64 k-points): from 12 s (bands at 320 k-points) to 17 s (bands at 293 k-points) on 16 vCPUs (Intel Xeon), summing to 57 s.", "BoltzTraP2, band interpolation and Boltzmann transport (12 atoms, 4 bands, 615 irreducible k-points): 7 s on 4 vCPUs (AMD EPYC).", "Together these used 17 vCPU-minutes."]}}